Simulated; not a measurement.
{"step": "Nb(CH3O)* + H* → Nb* + CH3OH*", "face": "NbSi₂(10-12)", "about": "Part of a network of reactions for the thermal atomic layer deposition of NbSi2 on itself. The slab was cut from the crystal at rev-vdW-DF2's lattice (a = 4.810, c = 6.607 Å), and is 7.6 Å thick, with its lowest 52% of atoms held and Si outermost. In rev-vdW-DF2 it had the lowest surface energy, by only 1 to 3%, of 24 endings of 6 low-index faces that aren't polar, each in its smallest cell, at chemical potentials midway between those of the film's equilibria with its two neighbouring solids. In rev-vdW-DF2's tests of this slab with Cl, CO and an adatom, a finer k-mesh than the energies' moved an energy of adsorption by up to 0.006 eV (0.5%), a wider cell (where the site was the same) by 0.01 eV (1.0%), and more held layers by 0.03 eV (2.5%), where the percentages are of those energies' mean size.", "method": "Plane-wave PAW DFT in our DFT code. rev-vdW-DF2 made the structures and vibrations, from starts that learned potentials proposed, and r²SCAN+rVV10, optB88-vdW and RPBE are single points on those structures. optB88-vdW is close kin to rev-vdW-DF2, so their agreement shows little, and RPBE has no dispersion, so it binds large fragments too weakly. A star marks what is adsorbed. Each fragment is alone in its cell on a clean face, where a film that grows is crowded and rough. Energies are electronic, with no zero-point energy unless they say so. The slab is Nb27Si60, with its lowest 45 atoms held, in a cell of 1.53 nm² by 25 Å, with a dipole correction. Its k-mesh is 2×2 shifted for structures and 3×3 shifted for energies, which are extrapolated from a Gaussian smearing of 0.2 eV. Each energy had a search for lower electronic states. rev-vdW-DF2's also tested for a magnet, and the other methods have spin only where it found one. Wavenumbers are with the slab held still, so by the reduced mass the stretch of a bond to one of its atoms is too low, by up to about half where that atom is much the lighter. Reactants and products are each at their lowest found, and apart, from runs that aren't among those timed here. Atoms count as bonded within 1.22 times the sum of their covalent radii plus 0.1 Å, and hollows of different stacking aren't told apart.", "search": "The learned potential PET-MAD began 36 scans and 80 guesses with the bonds half made, and refined the lowest, which it also tried at 24 other places. Another learned potential climbed from 32 copies of the lowest tops. DFT tried 3 of the lowest paths, and a lower one may exist. Moves between sites and conformers are taken to be faster than the step. One calculator jumped between all these structures, which is the likely cause of any warning on its trajectory's energy.", "known_errors": ["Against 15 barriers of small molecules on Ru, Rh, Ir and NiAl, derived from measurements (three are those of functionals that match molecular beams, one of them RPBE), the mean absolute error was 0.41 eV (46% of the mean size) in rev-vdW-DF2, 0.50 (55%) in r²SCAN+rVV10, 0.35 (39%) in optB88-vdW and 0.16 (18%) in RPBE. On average rev-vdW-DF2 put the 7 from the gas 0.56 eV (77%) too low, the 5 splittings on the surface 0.29 eV (31%) too low and the 3 recombinations 0.28 eV (22%) too high. In rev-vdW-DF2, 29 differences between them of over 0.2 eV (0.87 on average) were 58% off, and 86% had the right sign. So rev-vdW-DF2 missed our pass mark (0.2 eV and 25%, with differences under 50% off and 85% right in sign). RPBE met it. Trends between faces are barely tested. No measured case had a halogen, a precursor or a large ligand, or was on Mo or a silicide.", "In all 26 whole reactions that were checked against tabulated enthalpies (of metal halides, carbonyls and RuO₄), all four methods put the way from the gaseous precursor to the film too far uphill, by a mean 1.6 to 1.9 eV a molecule (47% to 57% of the mean size). Their spread doesn't show this error, and how it's shared among the steps is unknown.", "A random 162 steps were searched again on PET-MAD alone, about three times as hard and from another seed. In rev-vdW-DF2 its top was over 0.1 eV lower (about 14% of a typical barrier) in 24, and that much higher in 11. Only 10 of the lower ones were converged saddles that lead to the products, and those were at most 0.5 eV lower.", "As a test of the program alone, VASP made r²SCAN+rVV10 single points on the same structures for 1099 steps of smaller fragments without spin. Its barriers differed from our DFT code's by a mean 0.004 eV (0.6% of their mean size), and by at most 0.03."], "outcome": "The top is a saddle that was converged on DFT's forces, with a negative curvature along its mode. DFT relaxations from its two sides gave the structures before and after it. Those could stop at 0.05 eV/Å, so either may be a shelf and no true minimum.", "top_above_the_reactants_eV": {"r²SCAN+rVV10": 2.62, "optB88-vdW": 2.47, "RPBE": 2.65}, "reaction_energy_eV": {"rev-vdW-DF2": 1.84, "r²SCAN+rVV10": 1.7, "optB88-vdW": 1.84, "RPBE": 1.99, "range": "0.29 eV, 16% of their mean size (0.14 eV without RPBE)", "signs": "agree"}, "rates": {"about": "By transition-state theory, at kT/h over the highest in free energy of the top and the two sides, with no tunnelling, diffusion or count of equivalent paths. Where two fragments meet, a constant is per site, and is to be multiplied by both coverages. The adsorbate's atoms vibrate harmonically on a rigid slab, with imaginary modes and those under 50 cm⁻¹ raised to that, which understates the entropy of what is loosely bound.", "°C": [200, 300, 400], "forward": {"rev-vdW-DF2_zero_point_change_to_the_top_eV": -0.08, "rev-vdW-DF2_prefactor_over_the_top_at_300_°C_per_s": "1.2e+12", "log10_rate_constant_per_s": {"rev-vdW-DF2": [-13.1, -8.7, -5.6], "r²SCAN+rVV10": [-15.0, -10.3, -6.9], "optB88-vdW": [-13.4, -8.9, -5.8], "RPBE": [-15.3, -10.5, -7.1], "range": [2.2, 1.8, 1.5], "range_without_RPBE": [1.9, 1.6, 1.3]}}, "backward": {"rev-vdW-DF2_zero_point_change_to_the_top_eV": -0.21, "rev-vdW-DF2_prefactor_over_the_top_at_300_°C_per_s": "4.0e+12", "log10_rate_constant_per_s": {"rev-vdW-DF2": [8.3, 9.1, 9.7], "r²SCAN+rVV10": [5.0, 6.4, 7.3], "optB88-vdW": [8.1, 8.9, 9.5], "RPBE": [7.7, 8.6, 9.2], "range": [3.3, 2.7, 2.4], "range_without_RPBE": [3.3, 2.7, 2.4]}}}, "in_rev-vdW-DF2": {"apart": {"Nb(CH3O)*": "Nb to 2 Nb and 5 Si", "H*": "H to 1 Nb and 1 Si", "Nb*": "Nb to 3 Nb and 6 Si", "CH3OH*": "O to 1 Nb"}, "along_the_path": {"before": {"eV_against_the_top_on_the_structures_mesh": -1.31, "parting_Nb1–O6_Å": 2.26, "forming_O6–H7_Å": 3.02, "bonded": "Nb to 2 Nb and 5 Si; O to 1 Si; H to 1 Nb and 1 Si"}, "top": {"eV_against_the_top_on_the_structures_mesh": 0.0, "parting_Nb1–O6_Å": 3.52, "forming_O6–H7_Å": 1.36, "bonded": "Nb to 2 Nb and 5 Si; O to 1 Si"}, "after": {"eV_against_the_top_on_the_structures_mesh": -0.53, "parting_Nb1–O6_Å": 3.52, "forming_O6–H7_Å": 0.99, "bonded": "Nb to 2 Nb and 5 Si; O to 1 Si"}}, "at_the_top": {"bonds_to_the_slab_Å": {"Nb1–Si(s)": [2.47, 2.52, 2.61, 2.67, 2.75], "Nb1–Nb(s)": [3.01, 3.15], "O6–Si(s)": [1.86]}, "own_bonds_Å": {"C2–H3": 1.1, "C2–H4": 1.1, "C2–H5": 1.1, "C2–O6": 1.44}, "bader_charge_e": 0.08, "bader_charges_e": {"Nb1": 0.63, "C2": 0.44, "H3": 0.02, "H4": 0.03, "H5": 0.04, "O6": -1.21, "H7": 0.13}, "work_function_eV": {"clean": 4.98, "with_it": 4.28}, "d_band_centre_of_the_bonded_atoms_when_clean_eV": 0.64, "largest_move_of_a_slab_atom_Å": 0.3, "wavenumbers_cm-1": "1313i 64 104 107 122 185 212 221 261 383 752 882 965 1120 1143 1403 1426 1430 2907 2993 3032", "structure_Å": "Nb1 0.00 0.00 0.80; C2 4.40 0.46 2.39; H3 5.13 1.09 1.86; H4 3.86 1.06 3.13; H5 4.92 -0.37 2.88; O6 3.46 -0.11 1.46; H7 3.99 -1.05 0.64; Si(s) -0.13 0.18 -1.66; Nb(s) -2.51 -0.73 -0.70; Nb(s) 0.69 2.69 -0.71; Si(s) 1.65 -1.32 -0.73; Si(s) -0.77 -2.52 0.01; Si(s) 2.46 0.83 0.20; Si(s) -1.75 1.70 0.14"}}, "notes_on_the_results": {"doubts": ["Nb* moves an atom of the slab by 0.81 Å, so it doesn't simply lie on the face as that was cut."]}, "run_times": ["a search for a fragment's poses with the learned potential PET-MAD (93 atoms): 643 s on 16 vCPUs (Intel Xeon).", "a search for a step's saddles with the learned potential PET-MAD (94 atoms): 4,582 s on 16 vCPUs (Intel Xeon).", "rev-vdW-DF2 search for a saddle and its ends in our DFT code, with the learned potential PET-MAD choosing the steps, 2 runs (94 atoms): 827 to 4,128 s each on 16 vCPUs (AMD EPYC, Intel Xeon).", "rev-vdW-DF2 relaxation of a slab in our DFT code (87 atoms): 33 s on 16 vCPUs (AMD EPYC).", "rev-vdW-DF2 single point on a slab in our DFT code, with a search for lower electronic states, 3 runs (87 to 94 atoms): 16 to 269 s each on 16 vCPUs (AMD EPYC, Intel Xeon).", "r²SCAN+rVV10 single point on a slab in our DFT code, with a search for lower electronic states, 2 runs (87 to 94 atoms): 89 to 144 s each on 16 vCPUs (AMD EPYC).", "optB88-vdW single point on a slab in our DFT code, with a search for lower electronic states, 2 runs (87 to 94 atoms): 48 to 137 s each on 16 vCPUs (AMD EPYC, Intel Xeon).", "RPBE single point on a slab in our DFT code, with a search for lower electronic states, 2 runs (87 to 94 atoms): 24 to 48 s each on 16 vCPUs (AMD EPYC).", "searches for saddles and their ends with a learned potential, and not DFT (94 atoms): 37 s on one shared H100.", "rev-vdW-DF2 force constants of an adsorbate by finite differences in our DFT code, 2 runs (94 atoms): 256 to 331 s each on 16 vCPUs (AMD EPYC)."]}